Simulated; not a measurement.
{"property": "migration barrier, by several methods", "host": "GaN", "host_structure": "wurtzite", "defect": "interstitial Pd", "charge": 2, "unpaired_electrons": 2, "definition": "The highest point of the lowest path that was found on which the guest can travel without end in at least one direction, counted from the defect's lowest form (a form is a relaxed local minimum), at a fixed charge and spin. As for diffusion in equilibrium, the path needn't pass through that form, though a guest that starts there has to get out of it first. The guest may take a host atom's site while that atom stays beside it (within 3.3 Å for the lowest form, unless the path has a lower one, and about 4.7 Å on the way, or 0.3 Å more in the larger cell). It leaves out the energy to form the defect, and any trapping at others. That path is r²SCAN's, for travel within the (0 0 1) plane. A rough first look in r²SCAN tried the charges +2, +1 and 0. This one was taken as the lowest of those over part of the gap. It needn't be the stable one at a given Fermi level.", "in_every_method": "The structures are r²SCAN's, in fixed supercells on the host's r²SCAN lattice, and the other methods' values are at those. A method shares the doubts of those that it builds on. There is no zero-point, thermal or spin–orbit term, and the two functionals have no added dispersion term. The number of unpaired electrons is held. A charged cell has a uniform background, and no correction, which would nearly cancel in a barrier.", "check_against_measurements": "Only the two functionals were set against measurements of anything like this defect. The search can miss a lower form or path, which no later method would mend, and a measured barrier can include trapping or be along a harder direction.", "methods": [{"method": "r²SCAN", "program": "dft", "how": "Plane-wave PAW DFT, on the host's r²SCAN lattice, with the supercell fixed and all atoms free. Forms were relaxed from many starts and joined by climbing-image elastic bands, in r²SCAN at 420 eV, in 96 sites with one mean-value k-point. The search then went on from its low forms and hops in 300 sites with one mean-value k-point. In all it took 196 relaxations and 153 bands in r²SCAN. r²SCAN's barrier is from single points on the deciding structures, at 520 eV with 2×2×2 k-points. Those runs were made earlier, and aren't among the times below.", "known_error": "It missed 10 loosely measured barriers of interstitials, most in nitrides, by 0.43 eV on average (at worst 1.15 too low).", "doubts": ["Some of these results are doubtful; see the notes after them."], "barrier_eV": 0.62, "notes_on_the_results": {"doubts": ["If the spin changes on the way, to 0 unpaired electrons, the barrier in r²SCAN could be as low as 0.41 eV. The crossing between the spins wasn't calculated.", "If the spin changes on the way, to 0 unpaired electrons, the barrier in HSE06 could be as low as 0.44 eV. The crossing between the spins wasn't calculated. That was in the earlier runs, in which HSE06 also relaxed the structures."]}}, {"method": "HSE06", "program": "dft", "how": "r²SCAN's value, plus the change from r²SCAN to HSE06 in self-consistent single points, in 96 sites at 520 eV with one mean-value k-point.", "known_error": "With its own structures it did about as well as r²SCAN on those.", "barrier_eV": 0.63}, {"method": "RPA+ on r²SCAN's orbitals", "program": "dft", "how": "r²SCAN's value, plus the change from r²SCAN to exact exchange with random-phase correlation and a local short-range correction, evaluated once on r²SCAN's orbitals. That is for the whole cell of 96 sites at 500 eV, without the cores' correlation, at the one k-point (½, ½, 0).", "known_error": "It wasn't checked on this sort of defect, and was no nearer than r²SCAN to other guests' measured barriers. Another k-point moved its change by up to 0.24 eV in a test with a small gap, and by 0.03 or less in four others.", "barrier_eV": 0.72, "each_run_with_its_scf": ["41.5 minutes on 32 vCPUs, with 38 GiB", "47.8 minutes on 32 vCPUs, with 38 GiB"]}, {"method": "RPA+ on HSE06's orbitals", "program": "dft", "how": "HSE06's value, plus the change from HSE06 to exact exchange with random-phase correlation and a local short-range correction, evaluated once on HSE06's orbitals. That is for the whole cell of 96 sites at 500 eV, without the cores' correlation, at the one k-point (½, ½, 0).", "known_error": "It wasn't checked on this sort of defect, and was no nearer than r²SCAN to other guests' measured barriers. Other k-points moved its change by up to 0.05 eV in five hops in Si and Ge.", "barrier_eV": 0.72, "each_run_with_its_scf": ["74.1 minutes on 60 vCPUs, with 50 GiB", "60.4 minutes on 60 vCPUs, with 50 GiB"]}, {"method": "CCSD(T) embedded in RPA+", "program": "dft", "how": "The value in RPA+ on HSE06's orbitals, plus the change when coupled cluster with singles, doubles and perturbative triples replaces it for 50 electrons on and around 1 Pd, 3 N and 1 Ga, in the same cell and at the same k-point. It keeps about 8 to 11 virtual natural orbitals for each occupied one, with an MP2 correction for more. The rest of the crystal stays in RPA+.", "known_error": "It wasn't checked on this sort of defect, and was no nearer than r²SCAN to other guests' measured barriers. A larger region or more virtual orbitals moved it by up to 0.03 eV in five simple closed-shell hops.", "doubts": ["Some of these results are doubtful; see the notes after them."], "barrier_eV": 0.71, "each_run_with_its_scf_and_rpa": ["103.2 minutes on 60 vCPUs, with 58 GiB", "118.6 minutes on 60 vCPUs, with 58 GiB"], "notes_on_the_results": {"doubts": ["The program warned of embedding_open_shell_cut, as given below."]}}], "warnings_in_those_runs": {"correlation_precision": "With these settings, the correlated method runs partly below double precision.", "embedding_open_shell_cut": "Energy differences, such as spin gaps, can be wrong by several tenths of an eV."}, "structures": {"about": "r²SCAN's places in the smaller cell, in Å, of the atoms near the change, at the minimum and then at the saddle, where like atoms are paired by nearness. The saddle needn't lie beside the minimum, so the arrows needn't show a single hop, and an atom's periodic image may be nearer to the guest than the place that is shown. A star marks CCSD(T)'s region.", "unit_cell_ang": [[3.183, 0.0, 0.0], [-1.591, 2.757, 0.0], [0.0, 0.0, 5.183]], "supercell_ang": [[0.0, 0.0, -10.367], [9.549, -5.513, 0.0], [-9.549, -5.513, 0.0]], "atoms": ["Pd* 0.00 0.00 0.00 → -1.20 -0.15 0.18", "N* -1.22 0.70 1.56 → -1.21 1.01 1.66", "N* -1.22 -1.19 -1.54 → -1.22 -1.23 -1.61", "Ga* -1.35 0.78 -1.73 → -1.22 0.87 -1.87", "N* 0.43 1.65 -1.54 → 0.46 1.69 -1.60", "Ga -1.29 -1.20 1.93 → -1.22 -1.56 2.05", "N 0.36 -2.05 1.13 → 0.39 -2.11 1.14", "N 1.96 0.71 1.13 → 1.96 0.71 1.13", "Ga 2.13 0.73 -0.90 → 1.96 0.70 -0.84", "Ga 0.43 -2.21 -0.90 → 0.41 -2.10 -0.87", "Ga 0.40 1.72 1.93 → 0.51 1.73 1.88", "N -2.81 -2.06 1.14 → -2.82 -2.11 1.14", "N 1.99 -1.15 -1.48 → 1.96 -1.14 -1.46", "Ga -2.81 -2.06 -0.81 → -2.84 -2.10 -0.87", "Ga 2.00 -1.16 1.79 → 1.97 -1.13 1.76", "Ga -2.85 1.64 1.79 → -2.94 1.73 1.88", "N -2.94 1.70 -1.58 → -2.90 1.69 -1.60"]}, "run_times": ["r²SCAN single point, in the DFT code, 2 runs (97 atoms): 16 to 22 s each on 16 vCPUs (AMD EPYC).", "HSE06 single point, in the DFT code, 2 runs (97 atoms): 140 to 153 s each on 16 vCPUs (AMD EPYC).", "RPA+ single point on r²SCAN's orbitals, in the DFT code, 2 runs (97 atoms): 2,488 to 2,870 s each on 32 vCPUs (AMD EPYC).", "RPA+ single point on HSE06's orbitals, in the DFT code, 2 runs (97 atoms): 3,626 to 4,450 s each on 60 vCPUs (Intel Xeon).", "CCSD(T) within RPA+ single point on HSE06's orbitals, in the DFT code, 2 runs (97 atoms): 6,195 to 7,116 s each on 60 vCPUs (Intel Xeon)."]}